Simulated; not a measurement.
{"material": "P-6m2 ZrTe(11-20) on P6₂22 NbGe₂(10-10)", "family": "joints between two conductors", "design": {"substrate": "NbGe2", "film": "ZrTe", "fit": 1}, "method": "One abrupt interface between two stoichiometric slabs in vacuum, at 0 K, with the film strained to the substrate. Indices are on the axes of each space group's standard setting. Each crystal was relaxed beforehand in r²SCAN+rVV10 in VASP. The learned potential PET-MAD ranked its faces and endings, and with D3 chose the arrangement, and but for magnetic metals and some other magnets set the film's thinning and inner displacements and each slab's far face, which DFT holds as they are. r²SCAN+rVV10 in our DFT code (PAW, 480 eV, dipole correction) relaxed up to 6 Å on each side of the interface, and the same atoms of each slab alone, for up to three pairs of endings. The values are those of the pair with the highest work of separation less the cost of its two cuts, which is the potential's less what the bare slabs gain in DFT.", "check_against_measurements": {"summary": "The works were compared with published values for 30 pairs. The 6 pairs of solid elements, whose values rest on estimated surface energies, were 0.27 J/m² off (root mean square), but the 24 of a metal on a carbide, nitride or boride, mostly measured as liquid drops and then raised by 28% (the median by which the solid metals' calculated surface energies exceed their liquids' measured surface tensions), were 1.3 J/m² too high on average, and their differences hardly beat predicting none (1.15 against 1.26 J/m²). The work functions of 41 faces, nearly all of elements, were 0.31 eV off, and 0.11 eV too low on average. Works between other compounds, and the distance, are unchecked. About a fifth of the library was added after this comparison: most of its magnets, ordered alloys and semimetals, every crystal of over 24 atoms, and those with Pr, Nd or a noble gas.", "properties": {"work of separation": {"bar": "missed, with an error in a change of 1.18 J/m², against a bar of 0.45 and 1.44 for predicting no change", "least_change_taken_as_resolved": "1.45 J/m²"}, "contact potential": {"bar": "missed, with an error in a change of 0.41 eV, against a bar of 0.30 and 0.82 for predicting no change", "least_change_taken_as_resolved": "0.45 eV"}}}, "warnings": ["Nothing tests how far the two crystals would react in time, or whether this interface could be grown. Other faces, endings or oxygen contents can give very different values."], "caution": "Some of these results are doubtful; see the notes after them.", "substrate": {"formula": "NbGe2", "space_group": "P6_222", "lattice_lengths_A": [4.957, 4.957, 6.768], "face": "(10-10)", "cells_in_the_ending": 1, "outer_planes_before_relaxing": "Nb, Ge₂ at 0.7 Å, Ge at 1.4 Å, Nb₂ at 2.1 Å", "on_the_relaxed_bare_face": "each element's outermost atom lies at a depth of 0.0 Å for Nb and 0.2 Å for Ge", "bare_work_function_eV": 3.81}, "film": {"formula": "ZrTe", "space_group": "P-6m2", "lattice_lengths_A": [3.785, 3.785, 3.873], "face": "(11-20)", "cells_in_the_ending": 1, "outer_planes_before_relaxing": "ZrTe, ZrTe at 1.9 Å", "on_the_relaxed_bare_face": "each element's outermost atom lies at a depth of 0.0 Å for Te and 1.0 Å for Zr", "note": "The lattice lengths are the unstrained crystal's, and the bare levels the strained film's.", "bare_work_function_eV": 3.7}, "fit": "4 cells of ZrTe(11-20) on 3 of NbGe₂(10-10), with [1-100] along [0001], in 100.7 Å² and 137 atoms; the film is strained by +3.2% and −4.0% in the plane and +1.0% along its normal", "values": {"work_of_separation_J_per_m2": 2.09, "shortest_distance_across_A": 2.7, "contact_potential_eV": -0.11}, "standard_errors": {}, "definitions": {"work_of_separation_J_per_m2": "The energy to part the interface into two relaxed slabs, with the film still strained.", "shortest_distance_across_A": "The shortest distance between an atom of the substrate and one of the film.", "contact_potential_eV": "The film's work function less the substrate's, on the bare faces that join."}, "search": ["the learned potential PET-MAD, with D3's dispersion, relaxed 32 placings of 2 pairs of endings, and has a work of separation of 2.35 J/m² for this one", "NbGe₂ ends, before relaxing and in one cell of its face, in Nb, Ge₂ at 0.7 Å, Ge at 1.4 Å, Nb₂ at 2.1 Å", "ZrTe ends, before relaxing and in one cell of its face, in ZrTe, ZrTe at 1.9 Å"], "other_endings": ["in the same DFT with NbGe₂ ending in Ge₂, Ge at 0.7 Å, Nb₂ at 1.4 Å, Ge at 2.2 Å, which ranks 0.45 J/m² behind: contact potential −0.89 eV and work of separation 1.64 J/m², with a bare work function of 4.59 eV for NbGe₂ and Zr–Ge nearest across (its joined cell's furthest atom, of Ge, moved 1.19 Å)"], "bonding": "shortest distance across 2.70 Å (Te–Nb, the film's atom first); contacts within 1.17 times their covalent radii and 0.7 Å of both atoms' shortest: Te–Nb 5.0 per nm² at 2.70–3.23 Å, Zr–Ge 10.9 per nm² at 2.71–3.20 Å, Zr–Nb 6.0 per nm² at 3.05–3.37 Å", "structure": {"cell_A": [[0.0, 6.768, 0.0], [-14.871, 0.0, 0.0], [0.0, 0.0, 40.32]], "symbols": "Ge Ge Ge Nb Nb Ge Ge Ge Nb Ge Ge Ge Nb Nb Ge Ge Ge Nb Ge Ge Ge Nb Nb Ge Ge Ge Nb Ge Ge Ge Nb Nb Ge Ge Ge Nb Ge Ge Ge Nb Nb Ge Ge Ge Nb Ge Ge Ge Nb Nb Ge Ge Ge Nb Ge Ge Ge Nb Nb Ge Ge Ge Nb Ge Ge Ge Nb Nb Ge Ge Ge Nb Ge Ge Ge Nb Nb Ge Ge Ge Nb Zr Te Zr Te Zr Te Zr Te Zr Te Zr Te Zr Te Zr Te Zr Te Zr Te Zr Te Zr Te Zr Te Zr Te Zr Te Zr Te Zr Te Zr Te Zr Te Zr Te Zr Te Zr Te Zr Te Zr Te Zr Te Zr Te Zr Te Zr Te", "substrate_atoms": 81, "positions_from_the_learned_potential_A": [[-8.89, 0.1, 7.23], [-5.98, 4.42, 7.23], [-7.43, 2.26, 7.87], [-6.24, 0.01, 8.64], [-8.63, 4.5, 8.64], [-4.95, 2.26, 9.11], [-6.18, 4.49, 10.01], [-8.69, 0.02, 10.01], [-7.44, 2.26, 10.8], [-6.16, 6.77, 11.43], [-8.71, 4.51, 11.43], [-4.96, 2.26, 12.1], [-8.67, 0.0, 12.89], [-6.2, 4.51, 12.89], [-7.44, 2.26, 13.63], [-8.64, 4.54, 14.35], [-6.21, 6.76, 14.32], [-4.95, 2.25, 15.02], [-8.69, 0.02, 15.81], [-6.15, 4.53, 15.8], [-7.45, 2.3, 16.27], [-6.24, 0.07, 17.1], [-8.65, 4.52, 17.22], [-4.82, 2.28, 18.08], [-6.33, 4.71, 18.83], [-8.3, 6.63, 18.97], [-7.37, 2.31, 18.89], [-3.93, 0.1, 7.23], [-1.02, 4.42, 7.23], [-2.47, 2.26, 7.87], [-1.28, 0.01, 8.64], [-3.67, 4.5, 8.64], [-14.87, 2.26, 9.11], [-1.22, 4.49, 10.01], [-3.73, 0.02, 10.01], [-2.48, 2.26, 10.8], [-1.2, 6.77, 11.43], [-3.75, 4.51, 11.43], [-0.0, 2.26, 12.1], [-3.72, 0.0, 12.89], [-1.24, 4.51, 12.89], [-2.48, 2.26, 13.63], [-3.69, 4.54, 14.37], [-1.27, 6.76, 14.32], [-14.86, 2.24, 14.99], [-3.73, 0.03, 15.86], [-1.25, 4.47, 15.73], [-2.48, 2.24, 16.43], [-1.23, 6.74, 17.07], [-3.64, 4.52, 17.22], [-14.78, 2.11, 17.84], [-1.05, 4.4, 18.64], [-2.65, 6.22, 19.28], [-2.32, 2.06, 19.14], [-13.84, 0.1, 7.23], [-10.94, 4.42, 7.23], [-12.38, 2.26, 7.87], [-11.19, 0.01, 8.64], [-13.59, 4.5, 8.64], [-9.91, 2.26, 9.11], [-11.13, 4.49, 10.01], [-13.65, 0.02, 10.01], [-12.39, 2.26, 10.8], [-11.12, 6.77, 11.43], [-13.66, 4.51, 11.43], [-9.91, 2.26, 12.1], [-13.63, 0.0, 12.89], [-11.15, 4.51, 12.89], [-12.39, 2.26, 13.63], [-13.6, 4.52, 14.35], [-11.18, 6.76, 14.32], [-9.91, 2.26, 14.99], [-13.61, 6.75, 15.82], [-11.13, 4.5, 15.76], [-12.36, 2.26, 16.35], [-11.16, 0.02, 17.1], [-13.58, 4.48, 17.23], [-9.89, 2.2, 18.1], [-11.13, 4.52, 18.72], [-12.94, 6.36, 19.09], [-12.45, 2.14, 19.06], [-12.89, 4.05, 32.16], [-14.75, 2.05, 33.09], [-12.89, 1.28, 30.86], [-14.75, 5.77, 30.82], [-12.89, 4.59, 28.89], [-14.75, 2.36, 28.9], [-12.89, 1.25, 26.98], [-14.75, 5.78, 26.98], [-12.88, 4.65, 25.04], [-14.74, 2.39, 25.06], [-12.88, 1.18, 23.2], [-14.72, 5.69, 23.01], [-12.87, 4.42, 21.0], [-14.75, 2.19, 21.05], [-1.74, 4.05, 32.16], [-3.59, 2.05, 33.09], [-1.73, 1.28, 30.86], [-3.59, 5.77, 30.82], [-1.73, 4.59, 28.89], [-3.59, 2.36, 28.9], [-1.73, 1.25, 26.98], [-3.59, 5.78, 26.98], [-1.71, 4.66, 25.05], [-3.57, 2.42, 25.12], [-1.73, 1.21, 23.2], [-3.61, 5.72, 23.09], [-1.8, 4.43, 21.27], [-3.77, 2.42, 21.47], [-5.46, 4.05, 32.16], [-7.31, 2.05, 33.09], [-5.45, 1.28, 30.86], [-7.31, 5.77, 30.82], [-5.45, 4.59, 28.89], [-7.31, 2.36, 28.9], [-5.45, 1.25, 26.98], [-7.31, 5.78, 26.98], [-5.46, 4.64, 25.1], [-7.33, 2.4, 25.14], [-5.45, 1.11, 23.39], [-7.31, 5.6, 22.97], [-5.27, 0.29, 19.91], [-7.29, 2.16, 21.56], [-9.18, 4.05, 32.16], [-11.03, 2.05, 33.09], [-9.17, 1.28, 30.86], [-11.03, 5.77, 30.82], [-9.17, 4.59, 28.89], [-11.03, 2.36, 28.9], [-9.17, 1.25, 26.98], [-11.03, 5.78, 26.98], [-9.18, 4.65, 25.07], [-11.05, 2.4, 25.1], [-9.19, 1.04, 23.37], [-11.03, 5.62, 22.96], [-8.85, 4.41, 20.57], [-10.91, 2.25, 21.36]], "relaxed_positions_A": [[-8.89, 0.1, 7.23], [-5.98, 4.42, 7.23], [-7.43, 2.26, 7.87], [-6.24, 0.01, 8.64], [-8.63, 4.5, 8.64], [-4.95, 2.26, 9.11], [-6.18, 4.49, 10.01], [-8.69, 0.02, 10.01], [-7.44, 2.26, 10.8], [-6.16, 6.77, 11.43], [-8.71, 4.51, 11.43], [-4.96, 2.26, 12.1], [-8.67, 0.0, 12.89], [-6.2, 4.51, 12.89], [-7.44, 2.26, 13.63], [-8.64, 4.54, 14.35], [-6.21, 6.76, 14.33], [-4.95, 2.26, 15.03], [-8.68, 0.02, 15.83], [-6.17, 4.52, 15.81], [-7.44, 2.3, 16.27], [-6.25, 0.07, 17.11], [-8.66, 4.5, 17.24], [-4.85, 2.28, 18.1], [-6.3, 4.7, 18.83], [-8.26, 6.6, 18.98], [-7.41, 2.32, 18.9], [-3.93, 0.1, 7.23], [-1.02, 4.42, 7.23], [-2.47, 2.26, 7.87], [-1.28, 0.01, 8.64], [-3.67, 4.5, 8.64], [-14.87, 2.26, 9.11], [-1.22, 4.49, 10.01], [-3.73, 0.02, 10.01], [-2.48, 2.26, 10.8], [-1.2, 6.77, 11.43], [-3.75, 4.51, 11.43], [-0.0, 2.26, 12.1], [-3.72, 0.0, 12.89], [-1.24, 4.51, 12.89], [-2.48, 2.26, 13.63], [-3.69, 4.54, 14.38], [-1.28, 6.76, 14.34], [-14.86, 2.24, 15.0], [-3.72, 0.02, 15.89], [-1.27, 4.47, 15.74], [-2.48, 2.24, 16.4], [-1.23, 6.74, 17.09], [-3.63, 4.5, 17.25], [-14.83, 2.13, 17.88], [-1.1, 4.45, 18.66], [-2.71, 6.28, 19.28], [-2.39, 2.12, 19.13], [-13.84, 0.1, 7.23], [-10.94, 4.42, 7.23], [-12.38, 2.26, 7.87], [-11.19, 0.01, 8.64], [-13.59, 4.5, 8.64], [-9.91, 2.26, 9.11], [-11.13, 4.49, 10.01], [-13.65, 0.02, 10.01], [-12.39, 2.26, 10.8], [-11.12, 6.77, 11.43], [-13.66, 4.51, 11.43], [-9.91, 2.26, 12.1], [-13.63, 0.0, 12.89], [-11.15, 4.51, 12.89], [-12.39, 2.26, 13.63], [-13.6, 4.52, 14.35], [-11.17, 6.75, 14.33], [-9.91, 2.26, 14.99], [-13.59, 6.75, 15.79], [-11.16, 4.49, 15.76], [-12.36, 2.25, 16.37], [-11.17, 0.0, 17.09], [-13.59, 4.45, 17.21], [-9.95, 2.2, 18.11], [-11.16, 4.61, 18.75], [-13.19, 6.44, 18.89], [-12.45, 2.14, 19.1], [-12.88, 4.08, 32.18], [-14.73, 2.08, 33.11], [-12.87, 1.32, 30.88], [-14.73, 5.8, 30.84], [-12.87, 4.62, 28.91], [-14.73, 2.39, 28.93], [-12.87, 1.29, 27.01], [-14.73, 5.81, 27.01], [-12.87, 4.7, 25.05], [-14.72, 2.44, 25.06], [-12.85, 1.26, 23.17], [-14.71, 5.76, 23.02], [-12.82, 4.57, 21.01], [-14.71, 2.34, 21.1], [-1.72, 4.08, 32.18], [-3.58, 2.08, 33.11], [-1.72, 1.32, 30.88], [-3.58, 5.8, 30.84], [-1.72, 4.62, 28.91], [-3.58, 2.39, 28.93], [-1.72, 1.29, 27.01], [-3.58, 5.81, 27.01], [-1.7, 4.71, 25.05], [-3.55, 2.47, 25.14], [-1.72, 1.29, 23.18], [-3.58, 5.78, 23.11], [-1.81, 4.5, 21.27], [-3.77, 2.5, 21.5], [-5.44, 4.08, 32.18], [-7.3, 2.08, 33.11], [-5.44, 1.32, 30.88], [-7.3, 5.8, 30.84], [-5.44, 4.62, 28.91], [-7.29, 2.39, 28.93], [-5.44, 1.29, 27.01], [-7.29, 5.81, 27.01], [-5.45, 4.71, 25.1], [-7.31, 2.46, 25.15], [-5.44, 1.15, 23.42], [-7.29, 5.66, 22.97], [-5.27, 0.29, 19.99], [-7.24, 2.24, 21.59], [-9.16, 4.08, 32.18], [-11.01, 2.08, 33.11], [-9.15, 1.32, 30.88], [-11.01, 5.8, 30.84], [-9.15, 4.62, 28.91], [-11.01, 2.39, 28.93], [-9.15, 1.29, 27.01], [-11.01, 5.81, 27.01], [-9.16, 4.71, 25.06], [-11.03, 2.45, 25.11], [-9.15, 1.13, 23.37], [-11.02, 5.71, 23.01], [-8.85, 4.43, 20.6], [-10.89, 2.34, 21.37]], "largest_force_eV_per_A": 0.049}, "notes_on_the_results": {"warnings": ["The joined cell has rearranged, moving an atom of Ge in NbGe₂ by 1.3 Å and an atom of Zr in ZrTe by 2.7 Å, and another search could end elsewhere."]}, "run_times": ["structure search with the learned potential PET-MAD and D3 (137 atoms): 372 s on 16 vCPUs (AMD EPYC).", "r²SCAN+rVV10 relaxation of a slab in our DFT code, 5 runs (56 to 137 atoms): 78 to 953 s each on 16 vCPUs (Intel Xeon).", "r²SCAN+rVV10 single point of a slab in our DFT code, 5 runs (56 to 137 atoms): 40 to 496 s each on 16 vCPUs (Intel Xeon)."]}